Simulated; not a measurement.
{"formula": "Ta2VW", "space_group": "Fm-3m", "property": "plasma frequency and Fermi velocity", "method": {"name": "r²SCAN", "program": "The DFT code and BoltzTraP2 26.3.1", "known_error": "In our tests on 28 metals, its plasma frequencies missed the measured ones by 13% in the median and were mostly too high, most of all in the magnets Fe and FeSn, at 1.7 and 2.6 times the measured."}, "notes": ["BoltzTraP2 interpolated the bands from 396 irreducible k-points. The sums over the Fermi surface are at 300 K, without spin–orbit coupling, averaged over magnetic domains. The plasma frequency is Drude's, unscreened. All electrons are taken to have one mean free path λ, which isn't calculated. Correlations that make electrons heavier are left out.", "These are the figures of the magnetic order that is given, and can change much with that order.", "The remaining notes are on the crystal's structure and ground state.", "r²SCAN can give a metal moments that are too large, or that the real one lacks, and can choose the wrong order."], "caution": "The crystal's structure or ground state is in some doubt; see the notes after the results.", "structure": {"cell": {"a": 6.429}, "sites": [["Ta", "8c", 0.25, 0.25, 0.25], ["V", "4a", 0, 0, 0], ["W", "4b", 0.5, 0.5, 0.5]], "relaxed_in": "r²SCAN", "starting_structure": "a calculated one from the Alexandria database"}, "values": {"plasma_frequency_eV": 4.88, "rms_fermi_velocity_1e5_m_per_s": 4.62, "resistivity_times_mean_free_path_1e-16_ohm_m2": 10.8}, "ground_state": {"method": "r²SCAN", "program": "dft", "energy_above_hull_meV_per_atom": 52, "magnetic_order": "antiferromagnetic"}, "notes_on_the_results": {"notes": ["On their own k-mesh, these sums have 0.71 states per eV and atom at the Fermi level.", "The remaining notes are on the crystal's structure and ground state.", "In its magnetic order, a distortion strains the crystal by up to 0.5%, which is averaged out in the structure that is given."]}, "run_times": {"this_property": ["r²SCAN single point with band energies, 5 runs (8 atoms, 864 k-points, spin-polarised): from 19 s (bands at 169 k-points) to 29 s (bands at 320 k-points) on 16 vCPUs (AMD EPYC), summing to 1.9 min.", "BoltzTraP2, band interpolation and Boltzmann transport, 3 runs (8 atoms, 14 bands): from 11 s (169 irreducible k-points) to 12 s (396 irreducible k-points) on 4 vCPUs (AMD EPYC), summing to 35 s.", "Together these used 32 vCPU-minutes."]}}